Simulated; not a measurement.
{"formula": "SrZn2", "space_group": "I4_1/amd", "property": "relaxed structure and formation energy", "method": {"name": "r²SCAN", "program": "dft", "known_error": "On alloys and other crystals with few anions or none in our tests, it missed measured formation enthalpies by 0.05 eV per atom and volumes by 1.5% on average. Its competing phases and elements may have used any of our builds. Put on one zero, their energies agreed within 0.13 meV per atom in nine of ten, but about one magnetic run in fifty ended in another state."}, "notes": ["A learned potential took the relaxation's first steps, and DFT finished it. No distortion of lower symmetry was looked for, except any that an order of spins or orbitals brings, so the crystal may be unstable against one.", "The hull is built from a list of measured and predicted phases of these elements, in the same method. Most of those were relaxed by a learned potential and then loosely by DFT, which in a few left the potential's cell as it was.", "The states at the Fermi level are averaged over about 0.1 eV.", "The formation energy is relative to fcc Sr (ferromagnetic in r²SCAN, unlike the real metal; the moments lower that metal by about 8 meV per Sr atom) and hcp Zn."], "structure": {"origin_choice": 2, "cell": {"a": 4.488, "c": 15.078}, "sites": [["Sr", "4a", 0, 0.75, 0.125], ["Zn", "8e", 0, 0.25, 0.2901]], "relaxed_in": "r²SCAN", "before_relaxation": {"source": "a calculated one from the Alexandria database", "space_group": "I4_1/amd", "origin_choice": 2, "cell": {"a": 4.44, "c": 15.783}, "sites": [["Sr", "4a", 0, 0.75, 0.125], ["Zn", "8e", 0, 0.25, 0.2918]]}}, "values": {"formation_energy_eV_per_atom": -0.243, "energy_above_hull_meV_per_atom": 0, "cohesive_energy_eV_per_atom": 1.82, "band_gap_eV": 0.0, "states_at_fermi_level_per_eV_per_atom": 0.75, "unenhanced_sommerfeld_coefficient_mJ_per_K2_per_mol_of_atoms": 1.76, "density_g_per_cm3": 4.77, "volume_Å3_per_atom": 25.31, "magnetic_order": "none", "dimensions_of_bonding": 3, "is_polar": false, "nearest_neighbours_Å": {"Zn–Zn": 2.55, "Sr–Zn": 3.35}, "neighbours": {"Sr": "12 Zn (4 at 3.35 and 8 at 3.42 Å)", "Zn": "3 Zn (2 at 2.55 and 1 at 2.56 Å) and 6 Sr (2 at 3.35 and 4 at 3.42 Å)"}, "lowest_mixture_of_other_formulas": [{"formula": "Sr3Zn8", "space_group": "Immm", "share_of_atoms": 0.524, "formation_energy_eV_per_atom": -0.245, "structure_is_from": "Alexandria"}, {"formula": "Sr2Zn3", "space_group": "Cmcm", "share_of_atoms": 0.476, "formation_energy_eV_per_atom": -0.225, "structure_is_from": "Alexandria"}], "energy_above_that_mixture_meV_per_atom": -8}, "measured": ["Measured on SrZn2 (Imma): volume 24.28 Å³/atom (diffraction)."], "notes_on_the_results": {"notes": ["Another structure of this formula, a measured one (COD 2310343) in space group Imma, lies 2 meV per atom below the crystal, which counts as a tie, and its volume is about 8% smaller.", "The relaxed crystal is itself among the listed phases, one from Alexandria.", "No lower state came from starting with parallel spins."]}, "run_times": {"relaxation_and_ground_state": ["The learned potential PET-MAD, first guess at the structure, which DFT may not use (6 atoms): 31 s on 4 vCPUs (Intel Xeon).", "r²SCAN single point, 5 runs (6 atoms): from 9 s (243 k-points, light settings) to 19 s (576 k-points) on 4 vCPUs (Intel Xeon), summing to 73 s.", "r²SCAN relaxation (6 atoms, 243 k-points, 4 steps): 19 s on 4 vCPUs (Intel Xeon).", "r²SCAN single point with band energies (6 atoms, 288 k-points, bands at 172 k-points): 20 s on 4 vCPUs (Intel Xeon).", "Together these used 9.5 vCPU-minutes."]}}